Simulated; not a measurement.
{"formula": "BaLaPt2", "space_group": "P4/mmm", "property": "electric field gradients and quadrupole couplings", "method": {"name": "r²SCAN", "program": "dft", "known_error": "These runs use's own PAW data, which differ from the ground state's."}, "notes": ["The gradients are for atoms at rest. Vzz is the tensor's principal value of largest size. A coupling is the size of eQVzz/h, for the isotope's tabulated quadrupole moment Q (Stone, IAEA, INDC(NDS)-0833, 2021).", "Spin–orbit coupling is left out, which can move the gradients at and beside Pt. In our tests it moved some heavy elements' by next to nothing, and Bi's in Bi₂Se₃ by over half.", "We haven't compared a gradient at Pt with measurement, so the known error doesn't cover it."], "caution": "Some of these results are doubtful; see the notes after them.", "structure": {"cell": {"a": 3.728, "c": 7.573}, "sites": [["Ba", "1a", 0, 0, 0], ["La", "1b", 0, 0, 0.5], ["Pt", "2h", 0.5, 0.5, 0.292]], "relaxed_in": "r²SCAN", "starting_structure": "a calculated one from the Alexandria database"}, "values": {"sites": {"Ba": {"Vzz_1e21_V_per_m2": -4.8, "asymmetry": 0.0, "isotope": "137Ba", "quadrupole_coupling_size_MHz": 27.4, "highest_NQR_line_MHz": 13.7}, "La": {"Vzz_1e21_V_per_m2": 6.28, "asymmetry": 0.0, "isotope": "139La", "quadrupole_coupling_size_MHz": 31.3, "highest_NQR_line_MHz": 6.71}, "Pt": {"Vzz_1e21_V_per_m2": -6.44, "asymmetry": 0.0, "Vzz_axis": "along c (towards a neighbouring Pt)"}}}, "ground_state": {"method": "r²SCAN", "program": "dft", "energy_above_hull_meV_per_atom": 49, "magnetic_order": "none"}, "notes_on_the_results": {"notes": ["By Löwdin's projections in the DFT code, Pt's d orbitals hold 9.11 electrons, and dxy + dx²−y² − (dxz + dyz)/2 − dz² is −0.01, with z along the axis of Vzz. These counts move charge from anions to cations, so they compare only between sites with like neighbours, and to about 0.03 electron. A positive imbalance makes Vzz more positive, but uneven p orbitals, which aren't counted, often outweigh it.", "The gradient at Pt is what is left of large parts that cancel.", "At Ba and La, a coarser mesh of k-points may change the gradient by up to a quarter, or by 0.04 × 10²¹ V/m² where it is small."]}, "run_times": {"this_property": ["r²SCAN single point with electric field gradients (4 atoms, 9,702 k-points): 75 s on 4 vCPUs (Intel Xeon).", "r²SCAN single point with electric field gradients on a coarser k-mesh as a check (4 atoms, 3,872 k-points): 51 s on 4 vCPUs (Intel Xeon).", "r²SCAN single point (4 atoms, 1,944 k-points): 25 s on 4 vCPUs (AMD EPYC).", "Together these used 10 vCPU-minutes."]}}